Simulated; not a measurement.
{"formula": "K4MnNp3Te8", "space_group": "R-3m", "property": "plasma frequency and Fermi velocity", "method": {"name": "r²SCAN+rVV10", "program": "The DFT code and BoltzTraP2 26.3.1", "known_error": "In our tests on 28 metals, its plasma frequencies missed the measured ones by 13% in the median and were mostly too high, most of all in the magnets Fe and FeSn, at 1.7 and 2.6 times the measured."}, "notes": ["BoltzTraP2 interpolated the bands from 338 irreducible k-points. The sums over the Fermi surface are at 300 K, without spin–orbit coupling. The plasma frequency is Drude's, unscreened. All electrons are taken to have one mean free path λ, which isn't calculated. Correlations that make electrons heavier are left out.", "In reality an actinide's 5f bands are much changed by spin–orbit coupling and by correlation, which are left out, so these figures are only a rough guide wherever those bands reach the Fermi level.", "These are the figures of the magnetic order that is given, and can change much with that order.", "The remaining notes are on the crystal's structure and ground state.", "A partly filled 5f shell has several states in r²SCAN, and a calculation can end in one that is up to 0.1 eV per atom above the lowest, with another gap and another ranking of the magnetic orders. In our tests, r²SCAN's volumes for metals with moments on uranium, plutonium or americium ran from 6% too small to 15% too large.", "The ground state's moments on neptunium are the spins alone, without the orbital moments that spin–orbit coupling brings. The real moments on neptunium, and their order, may be quite different, and in many such metals they vanish.", "r²SCAN+rVV10 can give a metal moments that are too large, or that the real one lacks, and can choose the wrong order."], "caution": "Some of these results are doubtful; see the notes after them.", "values": {"plasma_frequency_eV": 1.22, "rms_fermi_velocity_1e5_m_per_s": 3.9, "resistivity_times_mean_free_path_1e-16_ohm_m2": 131, "lowest_plasma_frequency_eV": 0.08, "highest_plasma_frequency_eV": 1.49, "resistivity_times_mean_free_path_along_best_axis_1e-16_ohm_m2": 87.2, "resistivity_times_mean_free_path_along_worst_axis_1e-16_ohm_m2": null, "spin_polarisation_of_current_percent": 100}, "structure": {"cell": {"a": 8.984, "c": 24.213}, "sites": [["K", "3a", 0, 0, 0], ["K", "9e", 0.5, 0, 0], ["Mn", "3b", 0, 0, 0.5], ["Np", "9d", 0.5, 0, 0.5], ["Te", "6c", 0, 0, 0.239], ["Te", "18h", 0.1608, 0.8392, 0.569]], "relaxed_in": "r²SCAN+rVV10", "starting_structure": "a calculated one from the Alexandria database"}, "ground_state": {"method": "r²SCAN+rVV10", "program": "dft", "energy_above_hull_meV_per_atom": 0, "magnetic_order": "ferromagnetic", "kind_of_order_is_decided_in_this_method": false}, "notes_on_the_results": {"notes": ["The plasma frequency is 1.49 eV in the ab plane and 0.08 along c, with a root mean square of 1.22.", "The resistivity times λ is 87.2 × 10⁻¹⁶ Ω m² in the ab plane and 24000 along c, with a harmonic mean of 131. A product of over 999 isn't given as a value, since it is only rough, and the k-mesh's noise can make it far too low.", "The mean plasma frequency is 1.22 eV for the majority spin and 0.00 eV for the minority spin, which add in squares. In these sums the two spins have 0.13 and 0.00 states per eV and atom. With one relaxation time, the current's spin polarisation is 100%, in favour of the majority spin.", "A plasma frequency under 0.2 eV may be mostly the k-mesh's noise.", "The remaining notes are on the crystal's structure and ground state.", "The magnetic order is undecided, since the lowest states are too close to rank with confidence.", "The ground state's Fermi level lies about 0.5 eV below a gap of about 0.5 eV, with 1 hole between them for every 16 atoms. DFT can miss strong correlation in the 5f bands of neptunium, so the real states at the Fermi level may be quite different.", "Spin–orbit coupling takes the ground state's density of states at the Fermi level from 0.15 to 0.23 per eV per atom."]}, "run_times": {"this_property": ["r²SCAN+rVV10 single point with band energies, 7 runs (16 atoms, 8×8×8 k-mesh, spin-polarised): from 6.0 min (bands at 320 k-points) to 20 min (bands at 338 k-points) on 16 vCPUs, summing to 69 min.", "BoltzTraP2, band interpolation and Boltzmann transport, 4 runs (16 atoms, 7 bands): from 2 s (24 irreducible k-points) to 3 s (338 irreducible k-points) on 4 vCPUs, summing to 10 s.", "Together these used 18 vCPU-hours."]}}